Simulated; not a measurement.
{"formula": "ZnGa2TeS3", "space_group": "P1", "property": "refractive index and optical absorption", "method": {"name": "r²SCAN by independent particles, moved to HSE06's gap, without excitons, local fields, phonons or spin–orbit coupling", "program": "dft", "known_error": "In our tests on 54 crystals with direct gaps over 1.2 eV, it missed the refractive index measured below the gap by 3% on average, while Abbe numbers were about a quarter too high, and absorption near the edge was often only half the measured."}, "notes": ["If p, d or f levels of Te form a band edge, spin–orbit coupling mixes them, which can shrink the spread between polarisations.", "The onsets share the error of HSE06's gap. In our tests on 150 semiconductors to which it gave 1 to 4 eV, HSE06 missed the measured gap by 0.3 eV on average, and was up to about 1 eV too narrow in ionic ones.", "The remaining notes are on the crystal's structure and ground state.", "The gap in r²SCAN is typically 20 to 30% too narrow, by our tests."], "caution": "Some of these results are doubtful; see the notes after them.", "structure": {"cell": {"a": 5.481, "b": 5.557, "c": 6.489, "alpha": 112.6, "beta": 112.85, "gamma": 92.03}, "sites": [["Zn", "1a", 0, 0, 0], ["Ga", "1a", 0.5234, 0.4839, 0.0059], ["Ga", "1a", 0.7853, 0.2654, 0.5238], ["Te", "1a", 0.3832, 0.8587, 0.2974], ["S", "1a", 0.1449, 0.1357, 0.7565], ["S", "1a", 0.6459, 0.6112, 0.7554], ["S", "1a", 0.8855, 0.3678, 0.2513]], "relaxed_in": "r²SCAN", "starting_structure": "a calculated one from the Open Quantum Materials Database"}, "values": {"refractive_index_at_long_wavelengths": 2.5, "electronic_permittivity": 6.27, "refractive_index_at_589_nm": 2.67, "refractive_index_at_589_nm_by_polarisation": {"at 45° from a": 2.65, "at 54° from b": 2.66, "at 49° from c": 2.7}, "birefringence_at_long_wavelengths": 0.038, "birefringence_at_589_nm": 0.049, "abbe_number": null, "onset_of_direct_absorption_at_1_per_μm_eV": 2.86, "onset_above_band_gap_eV": 0.21, "onset_of_direct_absorption_at_10_per_μm_eV": 3.43, "direct_absorption_at_589_nm_per_μm": 0, "efficiency_of_an_ideal_solar_cell_0.5_μm_thick_by_direct_absorption_percent": 6.7}, "ground_state": {"method": "r²SCAN", "program": "dft", "energy_above_hull_meV_per_atom": 31, "magnetic_order": "none"}, "notes_on_the_results": {"notes": ["Every transition is moved up by 0.51 eV, which makes the least direct gap 2.66 eV, as in HSE06. That is also its band gap.", "The transition across r²SCAN's least direct gap, at Γ, is allowed: its Kane energy 2|p|²/m is 2.23 eV, as a mean over polarisations.", "Some polarisation reaches 1 per μm at 2.69 eV, and at 3.07 eV all of them do, a spread of 0.38 eV. The first polarisation lies at 18° from c and the last at 41° from b, 83° apart.", "Up to 10 eV, the mean ε₂, smoothed, has a peak of 11 at 6.1 eV.", "The mean index rises by 0.1583 from 656 to 486 nm, for an Abbe number of 10.6, which doesn't count, since the crystal absorbs at or near those wavelengths.", "Sunlight (AM1.5G) offers 4.4 mA/cm² above the band gap of 2.66 eV, of which a film 500 nm thick on a mirror, with no reflection at its front, absorbs 3.1. With only the radiative loss of a perfect absorber with that gap, a film's efficiency would be 6.7%.", "Spin–orbit coupling, which is left out, narrows the least direct gap by 0.07 eV, and may move the onsets by as much."]}, "run_times": {"this_property": ["HSE06 single point with band energies (7 atoms, 64 k-points, bands at 2 k-points): 24 s on 16 vCPUs (AMD EPYC).", "r²SCAN single point with independent-particle optics, 2 runs (7 atoms, 120 k-points): 23 s (1 k-point for the optics, 13 empty bands) and 8.8 min (31 empty bands) on 4 vCPUs (AMD EPYC).", "Together these used 43 vCPU-minutes."]}}